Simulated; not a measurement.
{"formula": "YPd7Te2", "space_group": "I4/mmm", "property": "orbital make-up of the electronic states", "method": {"name": "r²SCAN, with Löwdin's projections of the states", "program": "our DFT code", "known_error": "In our tests on 61 crystals, our DFT code and VASP agreed within 0.05 eV on a centre and 1 point on a share nine times in ten, but another choice of orbitals often changes a share by 10 to 60% of itself, and typically moves a centre by 0.1 eV, or by 0.3 for an early metal's d and 0.7 for a metal's p."}, "notes": ["Our DFT code projects the states on free atoms' orbitals, made orthogonal by Löwdin's method, and our own script averages over energy, so counts and shares are approximate.", "A shell's centre is the mean energy of the middle 80% of its filled states, over all its element's atoms, and its marks are the means around their 10% and 90% points. Its count includes its share of the bonds, so a formally empty shell has one too.", "Energies are from the Fermi level, and states are counted down to −12 eV, or −17 for Y 4d, Te 5s and Te 5p. A shell may have gaps between its marks, so its centre is a mean and needn't be a level. Weight in a distant band can pull a mark far out, and the centre too.", "Densities of states are of both spins, and are converged to about 5%, except beside narrow peaks and in dips. Those at the Fermi level are averaged over about 0.1 eV, so beside a steep edge they take in its tail.", "The rest of the states lies in shells that aren't named, such as most elements' outer s, or in no orbital, as between the atoms. Most metals' empty p shells aren't projected on, so their neighbours' counts and shares take in part of that weight.", "The d shell of Y is wide enough to take in part of the neighbours' states, so its weight in the filled states and at the Fermi level can be too high.", "These states are calculated without spin–orbit coupling, which would split Te 5p."], "values": {"filled_shells": {"Y 4d": {"electrons_per_atom": 1.9, "centre_eV": -3.01, "lower_mark_eV": -4.6, "upper_mark_eV": -0.8}, "Pd 4d": {"electrons_per_atom": 9.3, "centre_eV": -2.99, "lower_mark_eV": -4.7, "upper_mark_eV": -1.5}, "Te 5s": {"electrons_per_atom": 1.7, "centre_eV": -12.83, "lower_mark_eV": -13.3, "upper_mark_eV": -6.5}, "Te 5p": {"electrons_per_atom": 4.1, "centre_eV": -4.89, "lower_mark_eV": -6.4, "upper_mark_eV": -0.8}}, "states_at_the_fermi_level_per_eV_per_atom": 0.47, "mean_states_per_eV_per_atom_in_ranges_from_the_fermi_level": {"−1.5 to 0 eV": 0.59, "−0.3 to 0 eV": 0.6, "0 to 0.3 eV": 0.37, "0 to 1.5 eV": 0.35}, "shares_at_the_fermi_level_percent": {"Pd 4d": 48, "Te 5p": 28, "Y 4d": 5, "Te 5s": 2, "the rest": 17}, "states_at_the_fermi_level_per_eV_per_atom_of_its_element": {"Y 4d": 0.24, "Pd 4d": 0.33, "Te 5s": 0.042, "Te 5p": 0.67}}, "structure": {"cell": {"a": 4.172, "c": 21.628}, "sites": [["Y", "2a", 0, 0, 0], ["Pd", "2b", 0, 0, 0.5], ["Pd", "4d", 0, 0.5, 0.25], ["Pd", "8g", 0, 0.5, 0.0929], ["Te", "4e", 0, 0, 0.3292]], "relaxed_in": "r²SCAN", "starting_structure": "a calculated one from the Alexandria database"}, "ground_state": {"method": "r²SCAN", "program": "our DFT code", "energy_above_hull_meV_per_atom": 42, "magnetic_order": "none"}, "notes_on_the_results": {"notes": ["Within 1.5 eV of the Fermi level the density of states, per eV and atom and averaged over about 0.1 eV, is highest (1.00) at −1.45 eV. Within 1.5 eV of the Fermi level it is lowest (0.26) at +0.45 eV."]}, "run_times": {"this_property": ["Our DFT code, r²SCAN single point with density of states (10 atoms, 9×9×9 k-mesh, 16×16×16 k-mesh for the density of states): 38 s on 16 vCPUs (AMD EPYC)."]}}